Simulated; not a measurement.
{"formula": "La2IrPd3Sn4", "space_group": "P-4m2", "property": "electric field gradients and quadrupole couplings", "method": {"name": "r²SCAN", "program": "our DFT code", "known_error": "These runs use's own PAW data, which differ from the ground state's."}, "notes": ["The gradients are for atoms at rest. Vzz is the tensor's principal value of largest size. A coupling is the size of eQVzz/h, for the isotope's tabulated quadrupole moment Q (Stone, IAEA, INDC(NDS)-0833, 2021). A site's number counts its element's sites in the structure's order.", "Spin–orbit coupling is left out, which can move the gradients at and beside Ir and Sn. In our tests it moved some heavy elements' by next to nothing, and Bi's in Bi₂Se₃ by over half."], "values": {"sites": {"La": {"Vzz_1e21_V_per_m2": -2.38, "asymmetry": 0.63, "isotope": "139La", "quadrupole_coupling_size_MHz": 11.8, "highest_NQR_line_MHz": 2.43}, "Ir": {"Vzz_1e21_V_per_m2": -9.61, "asymmetry": 0.0, "Vzz_axis": "along c", "isotope": "191Ir", "quadrupole_coupling_size_MHz": 190, "highest_NQR_line_MHz": 94.8}, "Pd1": {"Vzz_1e21_V_per_m2": 3.65, "asymmetry": 0.0, "isotope": "105Pd", "quadrupole_coupling_size_MHz": 58.2, "highest_NQR_line_MHz": 17.5}, "Pd2": {"Vzz_1e21_V_per_m2": null}, "Sn1": {"Vzz_1e21_V_per_m2": -14.5, "asymmetry": 0.0}, "Sn2": {"Vzz_1e21_V_per_m2": -14.9, "asymmetry": 0.0}, "Sn3": {"Vzz_1e21_V_per_m2": 5.91, "asymmetry": 0.41}}}, "structure": {"cell": {"a": 4.579, "c": 10.744}, "sites": [["La", "2g", 0, 0.5, 0.2428], ["Ir", "1a", 0, 0, 0], ["Pd", "1b", 0.5, 0.5, 0], ["Pd", "2g", 0, 0.5, 0.6314], ["Sn", "1c", 0.5, 0.5, 0.5], ["Sn", "1d", 0, 0, 0.5], ["Sn", "2g", 0, 0.5, 0.8747]], "relaxed_in": "r²SCAN", "starting_structure": "a calculated one from the Alexandria database"}, "ground_state": {"method": "r²SCAN", "program": "our DFT code", "energy_above_hull_meV_per_atom": 29, "magnetic_order": "none"}, "notes_on_the_results": {"notes": ["In 10²¹ V/m², Vzz comes out as −0.77 (asymmetry 0.58) at Pd2. That isn't given as a value, since it changes much with the k-points.", "By Löwdin's projections in our DFT code, Ir's d orbitals hold 8.19 electrons, and dxy + dx²−y² − (dxz + dyz)/2 − dz² is −0.13, with z along the axis of Vzz. These counts move charge from anions to cations, so they compare only between sites with like neighbours, and to about 0.03 electron. A positive imbalance makes Vzz more positive, but uneven p orbitals, which aren't counted, often outweigh it.", "The gradient at Pd1 is what is left of large parts that cancel. In our repeats of gradients over 0.3 × 10²¹ V/m² that passed our other checks, our DFT code's and VASP's sizes differed by over a quarter at 3 of 36 sites of Pd.", "The gradient at Ir is less sure than the known error says.", "At La, Pd1, Sn1, Sn2 and Sn3, a coarser mesh of k-points may change the gradient by up to a quarter, or by 0.04 × 10²¹ V/m² where it is small."]}, "run_times": {"this_property": ["Our DFT code, r²SCAN single point with electric field gradients (10 atoms, 1,690 k-points): 2.0 min on 4 vCPUs (Intel Xeon).", "Our DFT code, r²SCAN single point with electric field gradients on a coarser k-mesh as a check (10 atoms, 784 k-points): 2.4 min on 4 vCPUs (Intel Xeon).", "Our DFT code, r²SCAN single point (10 atoms, 384 k-points): 49 s on 4 vCPUs (AMD EPYC).", "Together these used 21 vCPU-minutes."]}}